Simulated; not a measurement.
{"formula": "ZnScAlO4", "space_group": "Imma", "property": "effective masses", "method": {"name": "r²SCAN without spin–orbit coupling or phonons, as the bare bands' conductivity masses, averaged over each edge's carriers at 300 K", "program": "The DFT code and BoltzTraP2 26.3.1", "known_error": "In our tests against HSE06 with spin–orbit coupling, r²SCAN's mean masses were 8% off for the electrons of 12 semiconductors and 13% off for the holes of nine, which were mostly too light."}, "notes": ["A carrier's mass is the harmonic mean over directions.", "The distance to the next band is the least at one k-point, among the states within 0.1 eV of the edge.", "The remaining notes are on the crystal's structure and ground state.", "The gap in r²SCAN is typically 20 to 30% too narrow, by our tests."], "values": {"electron_mass_mₑ": 0.41, "electron_masses_by_direction_mₑ": {"along b": 0.35, "along c": 0.42, "along a": 0.46}, "electron_density_of_states_mass_mₑ": 0.4, "effective_density_of_conduction_states_at_300_K_per_cm3": 6.3e+18, "conduction_bottom_at": "Γ", "distance_to_the_next_conduction_band_eV": 0.75, "hole_mass_mₑ": 2.0, "hole_masses_by_direction_mₑ": {"along a": 1.3, "along c": 2.0, "along b": 4.5}, "hole_density_of_states_mass_mₑ": 4.1, "effective_density_of_valence_states_at_300_K_per_cm3": 2.1e+20, "valence_top_at": "Γ", "distance_to_the_next_valence_band_eV": 0.0}, "structure": {"cell": {"a": 5.839, "b": 6.059, "c": 8.416}, "sites": [["Zn", "4e", 0, 0.25, 0.6237], ["Sc", "4a", 0, 0, 0], ["Al", "4c", 0.25, 0.25, 0.25], ["O", "8h", 0, 0.0345, 0.248], ["O", "8i", 0.2387, 0.25, 0.0226]], "relaxed_in": "r²SCAN", "starting_structure": "a calculated one from the Alexandria database"}, "ground_state": {"method": "r²SCAN", "program": "dft", "energy_above_hull_meV_per_atom": 72, "magnetic_order": "none"}, "run_times": {"this_property": ["r²SCAN single point with band energies, 3 runs (14 atoms, 4×4×4 k-mesh): from 5 s (bands at 1 k-point) to 11 s (bands at 64 k-points) on 4 vCPUs (AMD EPYC), summing to 25 s.", "r²SCAN single point with band energies, 4 runs (14 atoms, 4×4×4 k-mesh): from 6 s (bands at 252 k-points) to 10 s (bands at 320 k-points) on 16 vCPUs (AMD EPYC), summing to 33 s.", "BoltzTraP2, band interpolation and Boltzmann transport (14 atoms, 5 bands, 649 irreducible k-points): 32 s on 4 vCPUs (AMD EPYC).", "Together these used 13 vCPU-minutes."]}}